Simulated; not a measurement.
{"title": "On LaF₃(0001), one La atom takes 1 CH₃COO in exchange for the surface's halide", "sort": "ligand exchange", "process": "A model of a step in thermal atomic layer etching. Materials and reagents are varied systematically, so this pair needn't be a known or workable etch.", "surface": "LaF₃(0001). The reacting atom is one of the top La atoms, chosen for its low coordination. It starts with 9 F as neighbours, of which no F is terminal.", "notation": "Each energy is that of its equation's right side less the left, so it's negative where energy is released. What isn't in square brackets is a gas.", "series": [{"series": "On fluorides and fluorinated surfaces, a metal atom takes 1 CH₃COO in exchange for the surface's halide", "what_changes": "the surface", "here": "LaF₃(0001)"}, {"series": "On LaF₃(0001), one La atom takes 1 of an anionic ligand in exchange for the surface's halide", "what_changes": "the ligand", "here": "CH₃COO"}, {"series": "On LaF₃(0001), one La atom takes one CH₃COO after another", "what_changes": "their number", "here": 1}], "method": {"slab": "The slab was cut from the crystal, at r²SCAN+rVV10's lattice, as a stoichiometric and nonpolar one whose ending the learned potential PET-MAD chose. Both its sides were relaxed in r²SCAN+rVV10 before its lowest atoms were held. For this record DFT relaxed all but the 24 held atoms of the slab's 108 (La₂₇F₈₁), in a periodic cell of 12.39 by 12.39 Å at 60° (1.33 nm²) that is 30 Å high.", "dft": "Plane-wave PAW DFT in our DFT code, with a cutoff of 570 eV (around which the plane waves fade out), the Γ point alone, Gaussian smearing of 0.02 eV and a dipole correction. Each gas is one molecule in a box, at the same cutoff. Structures were converged on r²SCAN+rVV10's own forces, to 0.03 eV/Å unless a doubt says otherwise, by our optimiser, in which a learned potential only chooses the next point. Each energy is then a single point with a search for lower electronic states, magnetic ones included. The values in HSE06-D3(BJ), rev-vdW-DF2, RPBE and ωB97M-V are such single points on r²SCAN+rVV10's structures, and not those methods' own minima or saddles. RPBE has no dispersion term, so can put a state that dispersion binds, as it does a large adsorbed molecule, far too high.", "search": "Each changed surface was searched with the potential PET-MAD-S 1.6, learned from r²SCAN without spin, with D3(BJ) added, in 144 to 480 relaxations from random starts, short hot dynamics, ligands placed anew and hops of anions. Only forms in which every ligand is whole and bonded to the reacting atom, and no other metal atom has moved by over 1.6 Å, were counted. Those counts include a deeper search, from new starts and with more moves of anions, for the surface without its La atom and 3 F. The vacancy was also searched without the limit on moves, which gained 0.1 eV at most. Molecules' shapes and spins were searched with the learned potential OrbMol-v2. DFT relaxed the lowest one or few of each, and its own lowest is given. A lower form may exist.", "crystal": "The bulk crystal is LaF₃ in the space group P-3c1, relaxed in r²SCAN+rVV10, with a 4×4×3 mesh of k-points."}, "known_errors": ["This sort missed our check against the temperatures at which chlorosilanes and TiCl₄ begin to etch fluoride powders, which tests only an order. Over 17 cases, the energy of an atom's whole removal from one flat face in r²SCAN+rVV10 put 28 of 38 like pairs (74%) in the measured order, where the mark was 75% and chance gives 50%. Those cases rest on seven slabs, and no other ligand or sort of surface was tested.", "A search with twice the effort and another seed led DFT to a form of one of the changed surfaces over 0.1 eV lower in 11 of 46 repeated cases (by up to 1.33 eV). Those repeats were made without any deeper search. On halides, slabs with 1.5 to 2.1 times the atoms changed 12 cases' energies by 0.076 eV on average (2.1% of their mean size), and by at most 0.22. VASP, on the same structures and where it found the same total moments, changed 26 cases' energies by 0.035 eV on average (1.3% of their mean size), and by at most 0.18. A finer k-mesh changed 24 cases' energies by 0.007 eV on average (0.2% of their mean size), and by at most 0.08.", "With two or more ligands on the atom, one search alone can miss a far lower form. ", "Molecules and crystals passed our check of the changes between like cases, against measured or tabulated enthalpies, which include the vibrations that these energies lack. r²SCAN+rVV10's mean errors, with their shares of the enthalpies' mean size, were 0.17 eV (5%) for 19 sublimations of halides, 0.10 eV (9%) for 13 gaseous dimers and adducts, 0.31 eV (33%) for 9 gas reactions that each exchange two to four F for Cl (half of it from InF₃ alone) and 0.33 eV (35%) for 4 reactions that form gaseous acetylacetonates. In the first two groups its values mostly lie above the enthalpies. On r²SCAN+rVV10's structures the four shares were 4, 8, 50 and 52% in HSE06-D3(BJ); 11, 10, 39 and 46% in rev-vdW-DF2; 43, 42, 41 and 53% in RPBE; 4, 5, 35 and 24% in ωB97M-V.", "Energies are electronic ones, extrapolated to no smearing, with no zero-point, thermal or entropy terms and no spin–orbit coupling. They hold for this slab and coverage, and the slab's size wasn't varied for this case.", "These are differences between minima. No barrier was calculated, nor any decomposition of the ligands, and each gas is the one written molecule, though some would condense or form larger ones."], "values": [{"quantity": "energy to take up the last ligand from its acid", "definition": "[the starting surface] + CH₃COOH → [the surface with 1 CH₃COO on its La atom and 1 F fewer] + HF", "eV": {"r²SCAN+rVV10": -0.04, "HSE06-D3(BJ)": -0.13, "rev-vdW-DF2": 0.0, "RPBE": 0.42, "ωB97M-V": -0.12}, "agreement": "The 4 methods with dispersion span 0.13 eV. RPBE, without dispersion, has the opposite sign to r²SCAN+rVV10."}, {"quantity": "energy for the atom to leave with its ligands", "definition": "[the surface with 1 CH₃COO on its La atom and 1 F fewer] → [the surface without its La atom and 3 F] + LaF₂(CH₃COO)", "eV": {"r²SCAN+rVV10": 6.14, "HSE06-D3(BJ)": 5.75, "rev-vdW-DF2": 5.16, "RPBE": 2.58, "ωB97M-V": 6.36}, "agreement": "The 4 methods with dispersion agree on the sign, and span 1.20 eV, or 20% of r²SCAN+rVV10's value. RPBE, without dispersion, has the same sign as r²SCAN+rVV10."}, {"quantity": "energy for the atom to leave as its plain halide", "definition": "[the starting surface] → [the surface without its La atom and 3 F] + LaF₃", "eV": {"r²SCAN+rVV10": 6.3, "HSE06-D3(BJ)": 5.88, "rev-vdW-DF2": 5.32, "RPBE": 3.04, "ωB97M-V": 6.5}, "agreement": "The 4 methods with dispersion agree on the sign, and span 1.18 eV, or 19% of r²SCAN+rVV10's value. RPBE, without dispersion, has the same sign as r²SCAN+rVV10."}, {"quantity": "energy of the whole removal from this site", "definition": "[the starting surface] + CH₃COOH → [the surface without its La atom and 3 F] + LaF₂(CH₃COO) + HF", "eV": {"r²SCAN+rVV10": 6.1, "HSE06-D3(BJ)": 5.63, "rev-vdW-DF2": 5.16, "RPBE": 3.0, "ωB97M-V": 6.24}, "agreement": "The 4 methods with dispersion agree on the sign, and span 1.08 eV, or 18% of r²SCAN+rVV10's value. RPBE, without dispersion, has the same sign as r²SCAN+rVV10."}, {"quantity": "energy of the whole removal from the bulk crystal", "definition": "[one La atom's share of the bulk crystal] + CH₃COOH → LaF₂(CH₃COO) + HF", "eV": {"r²SCAN+rVV10": 4.36, "HSE06-D3(BJ)": 4.16, "rev-vdW-DF2": 3.77, "RPBE": 2.33, "ωB97M-V": 4.47}, "agreement": "The 4 methods with dispersion agree on the sign, and span 0.70 eV, or 16% of r²SCAN+rVV10's value. RPBE, without dispersion, has the same sign as r²SCAN+rVV10."}], "states": {"about": "All of these are r²SCAN+rVV10's, unless a key names another method. An atom's number is its place in the cell, and a bonded neighbour is any atom within about 1.3 times the sum of the covalent radii. A slab's gap and edges are those of the whole thin slab at its k-points, surface states and underside included, so they aren't the material's own. Where a molecule has no bound empty level, its LUMO is a state of its box. The dipole is the whole cell's, and is positive where its positive end is on top. Numbers differ from state to state. Positions are those of the reacting atom, its ligands and their bonded neighbours, or of the atoms around a vacancy, with the vacuum along +z.", "each": [{"state": "the starting surface", "formula": "La₂₇F₈₁", "bonded_neighbours_Å": {"La27": "9 F at 2.37 to 2.97"}, "bonds_that_tie_it_to_the_surface_Å": {"La27": [2.37, 2.41, 2.42, 2.43, 2.48, 2.49, 2.51, 2.59, 2.97]}, "bader_charges_e": {"La27": 2.39}, "gap_eV": {"r²SCAN+rVV10": 6.93, "HSE06-D3(BJ)": 9.03}, "band_edges_from_the_vacuum_eV": {"r²SCAN+rVV10": {"highest_filled": -8.97, "lowest_empty": -2.04}, "HSE06-D3(BJ)": {"highest_filled": -10.04, "lowest_empty": -1.01}}, "dipole_e_Å": 0.01, "positions_Å": "La27 4.07 2.27 14.47; F65 6.55 1.16 13.26; F75 4.26 2.13 12.07; F83 3.93 4.47 13.26; F84 1.91 1.52 13.26; F85 4.13 0.00 13.67; F86 2.06 3.58 15.10; F87 6.19 3.58 14.66; F98 5.65 0.96 15.67; F99 2.54 0.83 15.67"}, {"state": "the surface with 1 CH₃COO on its La atom and 1 F fewer", "formula": "La₂₇C₂H₃O₂F₈₀", "other_starts_relaxed_by_dft_lie_higher_by_eV": [0.0, 0.02, 0.05], "bonded_neighbours_Å": {"La27": "8 F at 2.41 to 2.66, O111 2.53"}, "bonds_that_tie_it_to_the_surface_Å": {"La27": [2.41, 2.43, 2.43, 2.51, 2.52, 2.52, 2.54, 2.66]}, "ligands'_bonds_to_metal_atoms_Å": ["CH₃COO: O108–La5 2.64, O108–La22 2.55, O111–La27 2.53"], "rise_from_its_starting_place_Å": 0.1, "bader_charges_e": {"La27": 2.39, "O108": -1.32, "O111": -1.26, "sum over the ligands": -0.77}, "gap_eV": {"r²SCAN+rVV10": 5.3, "HSE06-D3(BJ)": 7.15}, "band_edges_from_the_vacuum_eV": {"r²SCAN+rVV10": {"highest_filled": -7.19, "lowest_empty": -1.89}, "HSE06-D3(BJ)": {"highest_filled": -8.13, "lowest_empty": -0.98}}, "dipole_e_Å": 0.18, "positions_Å": "La5 2.14 6.01 14.43; La22 6.20 6.08 14.44; La27 4.06 2.30 14.57; F75 4.27 2.16 12.08; F83 1.88 1.51 13.27; F84 4.13 0.03 13.70; F85 1.99 3.64 15.07; F86 6.21 3.61 14.54; F96 3.90 4.51 13.32; F97 5.78 0.98 15.63; F98 2.47 0.84 15.69; O108 4.23 5.39 15.91; C109 4.26 4.61 16.95; C110 4.27 5.28 18.29; O111 4.28 3.37 16.85; H112 5.14 5.94 18.36; H113 3.39 5.92 18.38; H114 4.29 4.54 19.09"}, {"state": "CH₃COOH", "formula": "C₂H₄O₂", "bonded_neighbours_Å": {"H1": "O2 0.97"}, "bader_charges_e": {"H1": 0.59, "O5": -1.23}}, {"state": "HF", "formula": "HF", "bonded_neighbours_Å": {"H1": "F2 0.92"}, "bader_charges_e": {"H1": 0.72, "F2": -0.72}}, {"state": "the surface without its La atom and 3 F", "formula": "La₂₆F₇₈", "other_starts_relaxed_by_dft_lie_higher_by_eV": [0.05, 0.15], "bonded_neighbours_Å": {"F82": "La15 2.37, La26 2.47, La14 2.67", "F73": "La25 2.37, La26 2.58, La24 2.66", "F81": "La5 2.45, La24 2.46, La22 2.61", "F94": "La7 2.43, La19 2.55, La25 2.61", "F84": "La19 2.33, La22 2.37", "F83": "La7 2.31, La14 2.42", "F95": "La14 2.32, La15 2.37", "La15": "8 F at 2.37 to 2.96"}, "gap_eV": {"r²SCAN+rVV10": 6.39, "HSE06-D3(BJ)": 8.53}, "dipole_e_Å": 0.2, "positions_Å": "La15 0.14 2.26 14.46; F73 4.30 2.24 11.92; F81 4.04 4.77 13.41; F82 2.01 1.29 13.35; F83 4.10 -0.75 15.29; F84 -5.83 3.83 15.07; F94 6.53 1.07 13.49; F95 1.17 0.60 15.81"}, {"state": "LaF₂(CH₃COO)", "formula": "LaC₂H₃O₂F₂", "bonded_neighbours_Å": {"La1": "F3 2.11, F2 2.11, O4 2.44, O7 2.44, C5 2.80"}, "bader_charges_e": {"La1": 2.25, "F2": -0.75, "F3": -0.75, "O4": -1.27, "O7": -1.27}, "homo_lumo_gap_eV": {"r²SCAN+rVV10": 5.95, "HSE06-D3(BJ)": 6.84}, "positions_Å": "La1 8.10 7.15 7.87; F2 9.19 6.51 6.19; F3 6.08 6.56 8.01; O4 9.32 7.45 9.96; C5 9.29 8.72 9.86; C6 9.95 9.56 10.91; O7 8.72 9.29 8.87; H8 9.42 10.51 11.02; H9 10.96 9.78 10.58; H10 10.01 9.03 11.85"}, {"state": "LaF₃", "formula": "LaF₃", "bonded_neighbours_Å": {"La1": "F2 2.10, F3 2.10, F4 2.10"}, "bader_charges_e": {"La1": 2.24, "F4": -0.75}}]}, "run_times": ["r²SCAN+rVV10 relaxation in our DFT code, with the learned potential PET-MAD choosing the steps, 11 runs (104 to 114 atoms): 36 to 220 s each on 16 vCPUs (AMD EPYC, Intel Xeon).", "r²SCAN+rVV10 single point in our DFT code, with a search for lower electronic states, 11 runs (104 to 114 atoms): 54 to 340 s each on 16 vCPUs (AMD EPYC, Intel Xeon).", "search for low forms with the learned potential PET-MAD and D3(BJ), 5 runs (104 to 114 atoms): 1,548 to 3,701 s each on 16 vCPUs (AMD EPYC, Intel Xeon).", "search for low forms with the learned potential PET-MAD and D3(BJ) (108 atoms): 1,878 s on 32 vCPUs (AMD EPYC).", "rev-vdW-DF2 single point in our DFT code, with a search for lower electronic states, 4 runs (104 to 114 atoms): 42 to 115 s each on 16 vCPUs (AMD EPYC).", "RPBE single point in our DFT code, with a search for lower electronic states, 4 runs (104 to 114 atoms): 34 to 83 s each on 16 vCPUs (AMD EPYC, Intel Xeon).", "HSE06-D3(BJ) single point in our DFT code, with a search for lower electronic states, 2 runs (104 to 108 atoms): 15 to 16 s each on one H100.", "ωB97M-V single point in our DFT code, with a search for lower electronic states, 3 runs (104 to 108 atoms): 33 to 36 s each on one H200.", "HSE06-D3(BJ) single point in our DFT code, with a search for lower electronic states (114 atoms): 362 s on 16 vCPUs (AMD EPYC).", "ωB97M-V single point in our DFT code, with a search for lower electronic states (114 atoms): 2,641 s on 16 vCPUs (Intel Xeon).", "search for a molecule's low forms with the learned potential OrbMol-v2, 4 runs (2 to 10 atoms): 12 to 17 s each on 8 vCPUs (AMD EPYC, Intel Xeon).", "r²SCAN+rVV10 relaxation of a molecule in our DFT code, with the learned potential OrbMol-v2 choosing the steps, 4 runs (2 to 10 atoms): 12 to 47 s each on 16 vCPUs (AMD EPYC).", "r²SCAN+rVV10 single point of a molecule in our DFT code, with a search for lower electronic states, 4 runs (2 to 10 atoms): 30 to 219 s each on 8 vCPUs (AMD EPYC, Intel Xeon).", "rev-vdW-DF2 single point of a molecule in our DFT code, with a search for lower electronic states, 4 runs (2 to 10 atoms): 18 to 62 s each on 8 vCPUs (AMD EPYC, Intel Xeon).", "RPBE single point of a molecule in our DFT code, with a search for lower electronic states, 4 runs (2 to 10 atoms): 9 to 41 s each on 8 vCPUs (AMD EPYC).", "HSE06-D3(BJ) single point of a molecule in our DFT code, with a search for lower electronic states, 3 runs (2 to 8 atoms): 19 to 28 s each on 8 vCPUs (AMD EPYC).", "ωB97M-V single point of a molecule in our DFT code, with a search for lower electronic states, 3 runs (2 to 8 atoms): 66 to 117 s each on 8 vCPUs (AMD EPYC).", "HSE06-D3(BJ) single point of a molecule in our DFT code, with a search for lower electronic states (10 atoms): 141 s on 16 vCPUs (Intel Xeon).", "ωB97M-V single point of a molecule in our DFT code, with a search for lower electronic states (10 atoms): 239 s on 16 vCPUs (Intel Xeon).", "HSE06-D3(BJ) single point in our DFT code, with a search for lower electronic states (104 atoms): 16 s on one H200.", "r²SCAN+rVV10 single point of the bulk crystal in our DFT code, with a search for lower electronic states (24 atoms): 11 s on 16 vCPUs (AMD EPYC).", "rev-vdW-DF2 single point of the bulk crystal in our DFT code, with a search for lower electronic states (24 atoms): 9 s on 16 vCPUs (AMD EPYC).", "RPBE single point of the bulk crystal in our DFT code, with a search for lower electronic states (24 atoms): 9 s on 16 vCPUs (AMD EPYC).", "HSE06-D3(BJ) single point of the bulk crystal in our DFT code, with a search for lower electronic states (24 atoms): 364 s on 16 vCPUs (AMD EPYC).", "ωB97M-V single point of the bulk crystal in our DFT code, with a search for lower electronic states (24 atoms): 36 s on one H200."]}